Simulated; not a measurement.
{"formula": "Sc4Rh2CuZn", "space_group": "R-3m", "property": "Bader charges", "method": {"name": "r²SCAN, with Bader's analysis of the density", "program": "our DFT code", "known_error": "In our tests on over 100 crystals, our DFT code's and VASP's mean charges of an element differed by 0.01 e in the median, and by about 0.3 e at most, in perchlorates, where our DFT code's match a calculation with all the electrons."}, "notes": ["A Bader charge is not an oxidation state: in a salt it's usually smaller, and in an alloy it also counts how the atoms share the space.", "Our own script averages the atoms' charges, and gives any maximum of the density on a bond between two like atoms of a non-metal or metalloid to those atoms.", "Electrons between the atoms, as in an electride, count as an atom's unless the density has a maximum there."], "values": {"mean_charges_e": {"Sc": 1.53, "Rh": -2.04, "Cu": -1.12, "Zn": -0.94}, "mean_basin_volumes_Å3": {"Sc": 10.9, "Rh": 26.8, "Cu": 19.6, "Zn": 20.0}}, "structure": {"cell": {"a": 4.594, "c": 22.499}, "sites": [["Sc", "6c", 0, 0, 0.1232], ["Sc", "6c", 0, 0, 0.3733], ["Rh", "6c", 0, 0, 0.2496], ["Cu", "3a", 0, 0, 0], ["Zn", "3b", 0, 0, 0.5]], "relaxed_in": "r²SCAN", "starting_structure": "a calculated one from the Alexandria database"}, "ground_state": {"method": "r²SCAN", "program": "our DFT code", "energy_above_hull_meV_per_atom": 29, "magnetic_order": "none"}, "run_times": {"this_property": ["Our DFT code, r²SCAN single point with Bader charges (8 atoms, 864 k-points): 33 s on 4 vCPUs (AMD EPYC)."]}}